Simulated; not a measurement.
{"formula": "Cs2Li2ZrTe4", "space_group": "C222", "property": "refractive index and optical absorption", "method": {"name": "r²SCAN+rVV10 by independent particles, moved to HSE06's gap, without excitons, local fields, phonons or spin–orbit coupling", "program": "dft", "known_error": "In our tests on 54 crystals with direct gaps over 1.2 eV, it missed the refractive index measured below the gap by 3% on average, while Abbe numbers were about a quarter too high, and absorption near the edge was often only half the measured."}, "notes": ["If p, d or f levels of Te form a band edge, spin–orbit coupling mixes them, which can brighten a weak or forbidden transition, though not one that parity forbids, and can shrink the spread between polarisations.", "The onsets share the error of HSE06's gap. In our tests on 150 semiconductors to which it gave 1 to 4 eV, HSE06 missed the measured gap by 0.3 eV on average, and was up to about 1 eV too narrow in ionic ones.", "Coordinates of k are in the reciprocal axes of the conventional cell.", "The remaining notes are on the crystal's structure and ground state.", "The gap in r²SCAN+rVV10 is typically 20 to 30% too narrow, by our tests."], "values": {"refractive_index_at_long_wavelengths": 2.26, "electronic_permittivity": 5.13, "refractive_index_at_589_nm": 2.48, "refractive_index_at_589_nm_by_polarisation": {"along a": 2.5, "along b": 2.47, "along c": 2.46}, "birefringence_at_long_wavelengths": 0.01, "birefringence_at_589_nm": 0.034, "abbe_number": null, "onset_of_direct_absorption_at_1_per_μm_eV": 2.77, "onset_above_band_gap_eV": 0.39, "onset_of_direct_absorption_at_10_per_μm_eV": 3.04, "direct_absorption_at_589_nm_per_μm": 0, "efficiency_of_an_ideal_solar_cell_0.5_μm_thick_by_direct_absorption_percent": 8.3}, "structure": {"cell": {"a": 6.704, "b": 14.946, "c": 6.697}, "sites": [["Cs", "4k", 0.25, 0.25, 0.2623], ["Li", "2a", 0, 0, 0], ["Li", "2c", 0.5, 0, 0.5], ["Zr", "2b", 0, 0.5, 0], ["Te", "8l", 0.2404, 0.398, 0.761]], "relaxed_in": "r²SCAN+rVV10", "starting_structure": "a calculated one, made by putting other elements into a structure from the Materials Project or the Crystallography Open Database and relaxing it with the learned potential PET-OMat"}, "ground_state": {"method": "r²SCAN+rVV10", "program": "dft", "energy_above_hull_meV_per_atom": 0, "magnetic_order": "none"}, "notes_on_the_results": {"notes": ["Every transition is moved up by 0.42 eV, which makes the least direct gap 2.47 eV, as in HSE06. The band gap in HSE06 is 2.38 eV, and without phonons nothing is absorbed between the two.", "The transition across r²SCAN+rVV10's least direct gap, at the zone-boundary point k = (0, 0, 0.5), is weak: its Kane energy 2|p|²/m is 0.25 eV, as a mean over polarisations (0.75 along a, 0.00 along b and 0.00 along c). The first transition at that point whose mean Kane energy is 1 eV or more lies 1.23 eV higher.", "Direct absorption that is under 1 per μm, but can still matter in a thick piece, begins at the least direct gap of 2.47 eV.", "Some polarisation reaches 1 per μm at 2.55 eV, and at 2.96 eV all of them do, a spread of 0.41 eV. By axis, it is first reached at 2.55 eV along a, 2.96 eV along b and 2.89 eV along c.", "Up to 9 eV, the mean ε₂, smoothed by 0.1 eV, has peaks of 8.0 at 3.6 eV, 6.6 at 4.2 eV, 5.7 at 5.8 eV and 5.7 at 6.4 eV.", "The mean index rises by 0.2389 from 656 to 486 nm, for an Abbe number of 6.2, which doesn't count, since the crystal absorbs at or near those wavelengths.", "Sunlight (AM1.5G) offers 7.7 mA/cm² above the band gap of 2.38 eV, of which a film 500 nm thick on a mirror, with no reflection at its front, absorbs 4.3 by direct transitions. With only the radiative loss of a perfect absorber with that gap, a film's efficiency would be 8.3%."]}, "run_times": {"this_property": ["HSE06 single point with band energies (9 atoms, 36 k-points, bands at 6 k-points): 15 s on 16 vCPUs (AMD EPYC).", "r²SCAN+rVV10 single point with independent-particle optics (9 atoms, 75 k-points, 112 bands, k·p interpolation between the k-points): 39 s on 4 vCPUs (AMD EPYC).", "r²SCAN+rVV10 single point with independent-particle optics (9 atoms, 75 k-points, 1 k-point for the optics, 25 empty bands): 47 s on 4 vCPUs (AMD EPYC).", "Together these used 9.7 vCPU-minutes."]}}